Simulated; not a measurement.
{"formula": "K4GeBr6", "space_group": "P4/mnc", "property": "electric field gradients and quadrupole couplings", "method": {"name": "r²SCAN+rVV10", "program": "dft", "known_error": "In our tests on 74 crystals, 83 quadrupole couplings of various elements lay typically 10% from the measured ones, and within 25% four times in five, though small ones can be far off."}, "notes": ["The gradients are for atoms at rest. Vzz is the tensor's principal value of largest size. A coupling is the size of eQVzz/h, for the isotope's tabulated quadrupole moment Q (Stone, IAEA, INDC(NDS)-0833, 2021). A site's number counts its element's sites in the structure's order.", "The remaining notes are on the crystal's structure and ground state.", "The gap of a halide in r²SCAN+rVV10 is typically 25 to 35% too narrow, by our tests."], "values": {"sites": {"K": {"Vzz_1e21_V_per_m2": -1.23, "asymmetry": 0.54, "isotope": "39K", "quadrupole_coupling_size_MHz": 1.79, "highest_NQR_line_MHz": 0.937}, "Ge": {"Vzz_1e21_V_per_m2": -5.54, "asymmetry": 0.0, "isotope": "73Ge", "quadrupole_coupling_size_MHz": 26.2, "highest_NQR_line_MHz": 4.37}, "Br1": {"Vzz_1e21_V_per_m2": 11.9, "asymmetry": 0.0, "Vzz_axis": "along c (towards a neighbouring Ge)", "isotope": "79Br", "quadrupole_coupling_size_MHz": 88.9, "highest_NQR_line_MHz": 44.5}, "Br2": {"Vzz_1e21_V_per_m2": 12.5, "asymmetry": 0.27, "Vzz_axis": "at right angles to c (towards a neighbouring Ge)", "isotope": "79Br", "quadrupole_coupling_size_MHz": 93.5, "highest_NQR_line_MHz": 47.3}}}, "structure": {"cell": {"a": 8.699, "c": 9.18}, "sites": [["K", "8g", 0.1614, 0.6614, 0.25], ["Ge", "2a", 0, 0, 0], ["Br", "4e", 0, 0, 0.3002], ["Br", "8h", 0.1115, 0.3111, 0]], "relaxed_in": "r²SCAN+rVV10", "starting_structure": "a calculated one from the Alexandria database"}, "ground_state": {"method": "r²SCAN+rVV10", "program": "dft", "energy_above_hull_meV_per_atom": 24, "magnetic_order": "none"}, "notes_on_the_results": {"notes": ["By Löwdin's projections, Br1's p orbital along the axis of Vzz holds 1.73 electrons, and the two across it 1.92 each on average; Br2's p orbital along the axis of Vzz holds 1.76 electrons, and the two across it 1.93 each on average. These counts move charge from anions to cations, so they compare only between sites with like neighbours, and to about 0.03 electron. In our tests an imbalance of under 0.2 electron followed the gradient poorly."]}, "run_times": {"this_property": ["r²SCAN+rVV10 single point with electric field gradients (22 atoms, 54 k-points): 37 s on 4 vCPUs (Intel Xeon).", "r²SCAN+rVV10 single point (22 atoms, 54 k-points): 54 s on 4 vCPUs (Intel Xeon).", "Together these used 6.1 vCPU-minutes."]}}